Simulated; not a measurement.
{"formula": "YAuSnTe3", "space_group": "P2_1/m", "property": "Mössbauer parameters", "of": {"nucleus": "119Sn"}, "method": {"name": "r²SCAN+rVV10", "program": "dft", "known_error": "In our tests its isomer shifts missed 27 measured ones by 0.12 mm/s on average, and its splittings were typically a quarter off, and too large for tin(II)."}, "notes": ["The parameters are for atoms at rest. Velocities are for the γ ray of 23.87 keV. The splitting has the sign of eQVzz, for the excited level's tabulated quadrupole moment Q of −132 mb (Stone, IAEA, INDC(NDS)-0833, 2021).", "The isomer shift is against CaSnO₃ or SnO₂, from the density at the nucleus by a straight line that is fitted to the measured shifts of 27 sites. How well it ranks similar crystals hasn't been tested.", "Spin–orbit coupling is left out, which can move the gradients at and beside Au, Sn and Te. In our tests it moved some heavy elements' by next to nothing, and Bi's in Bi₂Se₃ by over half.", "The remaining notes are on the crystal's structure and ground state.", "Without spin–orbit coupling, a narrow gap in r²SCAN+rVV10 of a compound of Sb, Te, Hg or Tl can be too wide as well as too narrow."], "structure": {"cell": {"a": 8.515, "b": 4.255, "c": 10.129, "beta": 104.88}, "sites": [["Y", "2e", 0.1879, 0.25, 0.1777], ["Au", "2e", 0.5863, 0.25, 0.592], ["Sn", "2e", 0.7187, 0.25, 0.2726], ["Te", "2e", 0.0806, 0.25, 0.8577], ["Te", "2e", 0.2238, 0.25, 0.4838], ["Te", "2e", 0.567, 0.25, 0.8578]], "relaxed_in": "r²SCAN+rVV10", "starting_structure": "a calculated one from the Alexandria database"}, "values": {"sites": {"Sn": {"isomer_shift_mm_per_s": 3.76, "quadrupole_splitting_mm_per_s": 0.55, "Vzz_1e21_V_per_m2": -6.21, "asymmetry": 0.66, "Vzz_axis": "along b"}}}, "ground_state": {"method": "r²SCAN+rVV10", "program": "dft", "energy_above_hull_meV_per_atom": 74, "magnetic_order": "none"}, "notes_on_the_results": {"notes": ["By Löwdin's projections, Sn's valence shell holds 1.93 s and 1.79 p electrons, of which the p orbital along the axis of Vzz holds 0.64 electrons, and the two across it 0.58 each on average. These counts move charge from anions to cations, so they compare only between sites with like neighbours, and to about 0.03 electron. In our tests an imbalance of under 0.2 electron followed the gradient poorly. In a few test crystals an s electron was worth about +3.6 mm/s of shift, and a p electron −0.4."]}, "run_times": {"this_property": ["r²SCAN+rVV10 single point with electric field gradients (12 atoms, 120 k-points): 18 s on 16 vCPUs (Intel Xeon).", "r²SCAN+rVV10 single point (12 atoms, 120 k-points): 17 s on 16 vCPUs (Intel Xeon).", "Together these used 9.3 vCPU-minutes."]}}